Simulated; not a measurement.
{"formula": "NaGeTaO5", "space_group": "C2/c", "property": "vacancy", "of": {"defect": "Ta vacancy", "charge": 0}, "method": {"name": "r²SCAN supercell, relaxed in a fixed cell", "program": "dft", "known_error": "In 25 pure metals the vacancy's energy was 0.3 eV from the measured one on average and up to 1.1 eV off, and five vacancies other than O's in compounds with a gap were 0.2 to 1.1 eV too low; no alloy or metallic compound was checked, and of magnetic compounds only two oxides, whose O vacancies were 0.3 and 0.9 eV too high."}, "notes": ["It is in a supercell of 80 atoms that repeats every 10.4 Å.", "In the compound the chemical potential of Ta is at most its element's, and wherever it is lower, the vacancy costs less by as much.", "Only the neutral defect was calculated, though in a crystal with a gap a charged one may cost less.", "The values leave out spin–orbit coupling.", "The remaining notes are on the crystal's structure and ground state.", "In a wide-gap oxide of Ti, V, Nb, Ta, Mo or W, the gap in r²SCAN is typically 0 to 15% below the measured edge of absorption, by our tests."], "caution": "Some of these results are doubtful; see the notes after them.", "values": {"formation_energy_with_its_atom_put_in_its_element_eV": 17.14, "the_same_with_no_atom_moved_eV": 20.67, "element_as": "bcc Ta (space group Im-3m)", "change_of_net_moment_muB": 1.0}, "structure": {"cell": {"a": 6.851, "b": 8.914, "c": 7.412, "beta": 114.89}, "sites": [["Na", "4e", 0, 0.3264, 0.25], ["Ge", "4e", 0, 0.6823, 0.25], ["Ta", "4a", 0, 0, 0], ["O", "4e", 0, 0.0665, 0.25], ["O", "8f", 0.0976, 0.2058, 0.6118], ["O", "8f", 0.1957, 0.4391, 0.911]], "relaxed_in": "r²SCAN", "starting_structure": "a measured one from the Crystallography Open Database"}, "ground_state": {"method": "r²SCAN", "program": "dft", "energy_above_hull_meV_per_atom": 0, "magnetic_order": "none"}, "notes_on_the_results": {"notes": ["Relaxing moves the nearest atoms: 6 O by between 1.16 Å inwards and 0.51 Å outwards. That counts only the distance from the site, and the whole move is up to 1.72 Å. The distances that shorten by 0.4 Å or more, to under 3.6 Å, are 1 O–O from 2.75 to 1.23 Å, 1 Na–O from 2.70 to 2.25 Å, 1 Ge–O from 3.39 to 1.84 Å, 1 Ge–Ta from 3.38 to 2.93 Å, 1 Na–O from 3.46 to 2.43 Å, 1 Ge–Na from 3.71 to 3.06 Å and 19 more, which may include new bonds. Further out, 1 Na, 1 Ge and 1 O move by 0.7 to 0.9 Å.", "The crystal's gap in r²SCAN is 4.06 eV, and the vacancy leaves 6.0 electrons in it, about 0.5 eV above the valence band, and 2.0 electrons in it, about 1.1 eV above the valence band, and 1.0 empty states in it, about 1.7 eV above the valence band, and 2.0 empty states in it, about 3.2 eV above the valence band. Further filled levels lie up to about 0.2 eV above the valence band.", "Many real oxides, nitrides and halides trap a hole on one or two anions beside a cation's vacancy, and a functional without exact exchange tends to spread it. So such a vacancy's empty levels may lie much deeper in the gap, and nothing here shows that it is a shallow acceptor.", "A learned potential (PET-OMat) gave DFT its first guess. It also pushed the atoms around this vacancy to look for other minima, and the lowest that it reached in that way led DFT to the form that counts. Such a search can miss a still lower one. Nine further starting structures for DFT had a new bond or two between the vacancy's anions, or one anion moved into the empty site. Those gave no clearly lower form. Also relaxed: the same site from a starting structure with an anion in the empty site, 0.17 eV higher (its largest move is O's 2.19 Å, its shortest new contact is O–O at 1.22 Å and its highest filled level lies about 1.0 eV above the valence band); the same site from a starting structure with bonded anions, 0.25 eV higher (its largest move is O's 1.31 Å, its shortest new contact is O–O at 1.20 Å and its highest filled level lies about 0.9 eV above the valence band); the same site from a starting structure with bonded anions, 0.44 eV higher (its largest move is O's 1.76 Å, its shortest new contact is O–O at 1.29 Å and its highest filled level lies about 1.1 eV above the valence band); the same site from a starting structure with bonded anions, 0.52 eV higher; the same site from the undistorted crystal, 0.74 eV higher; the same site from a starting structure with bonded anions, 1.24 eV higher; the same site from a starting structure with bonded anions, 1.34 eV higher; the same site from a starting structure with bonded anions, 2.48 eV higher."]}, "run_times": {"this_property": ["The learned potential PET-OMat, relaxations of a supercell with a vacancy (79 atoms, 1 defect position): 2.2 min on 16 vCPUs (AMD EPYC).", "r²SCAN relaxation in a fixed cell, 23 runs (8 k-points): from 40 s (79 atoms, 9 steps) to 3.2 min (79 atoms, spin-polarised, 13 steps) on 16 vCPUs (AMD EPYC), summing to 40 min.", "r²SCAN single point, 24 runs (79 atoms, spin-polarised): from 24 s (8 k-points) to 1.7 min (3×3×3 k-mesh) on 16 vCPUs (AMD EPYC), summing to 21 min.", "r²SCAN single point, 2 runs (16 atoms): 10 s (40 k-points) and 21 s (135 k-points) on 4 vCPUs (AMD EPYC).", "Together these used 17 vCPU-hours.", "Its runs, timed or not, include those on the perfect crystal, but not any shared ones behind its element's energy."]}}